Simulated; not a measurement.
{"formula": "GeSe", "space_group": "Pnma", "property": "a dopant's or impurity's charge states, levels and formation energy", "of": {"defect": "Br on Se's site"}, "series": ["Guests on Se's site in GeSe (Pnma)", "Br on Se's site in different crystals"], "results": {"r²SCAN+rVV10": {"method": {"name": "r²SCAN+rVV10 supercell at one k-point, searched from several starting structures in PBEsol, corrected for its size, and set against HSE06's band edges, with the energies of the states that are stable or nearly so from a larger supercell of 96 atoms at four k-points", "program": "VASP 6.6.1 for the supercells and the alignment of the band edges, and our DFT code for the host's permittivities, gap in HSE06 and competing phases, with our own scripts for the search, the relaxations and the size correction", "known_error": "As it's run here, 16 levels of single donors were 0.12 eV from measured ones on average, or 39% of their mean depth. It gave no value for 4 more, which may be the harder ones. The tests of the method as it's run here weren't blind: the calculation, and our rules for which values count, were refined after results on those cases had been seen, though nothing was fitted to them. With earlier builds and no larger supercell, a blind test missed our pass mark on 20 donors, whose depths were 0.15 eV from measured ones on average (75% of the mean depth). Formation energies were checked only for 8 interstitial 3d metals in Si, and were 0.43 eV (16%) from measured ones on average, and mostly too low.", "formation_energies": "They are VASP's, all raised by 0.01 eV, which is our DFT code's difference from it on single points at a charge of +1, each with its own elements. That is because VASP's PAW files here are lighter."}, "values": {"host_band_gap_in_HSE06_eV": 1.36, "stable_charges": [1, -1], "transition_levels": [{"charges": "+1/-1", "above_valence_band_eV": 1.23, "below_conduction_band_eV": 0.12}], "formation_energy_with_fermi_level_at_valence_band_top_eV": {"+1": 0.34, "-1": 2.8}, "formation_energy_with_fermi_level_in_mid_gap_eV": 1.02, "growth_for_these_energies": {"favours_the_defect": "most", "chemical_potentials_from_elements_at_0_K_eV": {"Br": -1.08, "Se": -0.45}, "in_equilibrium_with": ["the phases into which the crystal would decompose, in its place", "Br₂ gas at 1000 K and 1 bar", "elemental Ge", "solid GeSe₂ from the Materials Project"]}}, "bader_charges": {"method": "Bader's partition of r²SCAN+rVV10's density in our DFT code, on VASP's structures and spins, in units of e. They are usually much smaller than formal charges.", "by_the_cell's_charge": {"+1": {"guest": -0.51, "atom_that_it_replaces": -0.69, "nearest_neighbours": [{"element": "Ge", "count": 3, "mean_charge": 0.75, "in_the_perfect_crystal": 0.69}]}, "−1": {"guest": -0.56, "atom_that_it_replaces": -0.69, "nearest_neighbours": [{"element": "Ge", "count": 2, "mean_charge": 0.7, "in_the_perfect_crystal": 0.69}]}}}, "second_code": {"method": "Our DFT code repeated the stable states in r²SCAN+rVV10 as single points on VASP's structures and spins, with its own PAW files and its own energies of the elements. It then searched each for a lower electronic state, with the spin free and the atoms held. The structures, the band edges, any change in a larger supercell and any hydrogen-like estimate are taken from the first calculation, so those aren't checked.", "levels_above_valence_band": {"(+1/−1)": {"VASP_eV": 1.23, "dft_eV": 1.25, "difference_as_percent_of_the_gap": 1.1}}, "formation_energy_from_the_elements_in_mid_gap": {"VASP_eV": 0.37, "dft_eV": 0.38, "difference_as_percent": 3.5}, "search_by_charge": {"+1": "It found no state more than 0.05 eV lower.", "−1": "It found no state more than 0.05 eV lower."}}}, "HSE06": {"method": {"name": "HSE06 supercell at one k-point, with the atoms relaxed from where r²SCAN+rVV10 left them after a search in PBEsol, and corrected for its size, with r²SCAN+rVV10's changes of energy in a larger supercell of 96 atoms at four k-points", "program": "Our DFT code, after the semilocal runs in VASP 6.6.1, with our own scripts for the search, the relaxations and the size correction", "known_error": "As it's run here, 19 levels of single donors were 0.10 eV from measured ones on average, or 32% of their mean depth. It gave no value for 1 more, which may be the harder ones. The tests of the method as it's run here weren't blind: the calculation, and our rules for which values count, were refined after results on those cases had been seen, though nothing was fitted to them. With an earlier build of VASP, no larger supercell and the atoms held, a blind test missed our pass mark on 20 donors, whose depths were 0.13 eV from measured ones on average (59% of the mean depth)."}, "values": {"host_band_gap_eV": 1.37, "stable_charges": [1, -1], "further_charges_may_be_stable": true, "transition_levels": [{"charges": "+1/-1", "above_valence_band_eV": 1.3, "below_conduction_band_eV": 0.07}]}}, "DD-RSH-CAM": {"method": {"name": "DD-RSH-CAM supercell at one k-point, with the atoms relaxed from where r²SCAN+rVV10 left them after a search in PBEsol, and corrected for its size, with r²SCAN+rVV10's changes of energy in a larger supercell of 96 atoms at four k-points", "program": "Our DFT code, after the semilocal runs in VASP 6.6.1, with our own scripts for the search, the relaxations and the size correction", "known_error": "As it's run here, 20 levels of single donors were 0.15 eV from measured ones on average, or 50% of their mean depth, and mostly too deep. The tests of the method as it's run here weren't blind: the calculation, and our rules for which values count, were refined after results on those cases had been seen, though nothing was fitted to them. With an earlier build of VASP, no larger supercell and the atoms held, a blind test missed our pass mark on 17 donors, whose depths were 0.19 eV from measured ones on average (79% of the mean depth)."}, "values": {"host_band_gap_eV": 1.31, "stable_charges": [1, -1], "further_charges_may_be_stable": true, "transition_levels": [{"charges": "+1/-1", "above_valence_band_eV": 1.26, "below_conduction_band_eV": 0.04}]}}}, "formation_energy_from_the_elements_in_mid_gap": {"about": "The guest comes from its element at 0 K, and any atom that it replaces returns to its own, so no compound limits their chemical potentials. The Fermi level is in the middle of HSE06's gap, and each method has its own lowest charge there. The elements have r²SCAN's structures and magnetic orders in each method, but for weak moments and moves worth under 0.05 eV, and any change that r²SCAN found in a larger supercell is added in each. Unless it's noted otherwise, the r²SCAN and rev-vdW-DF2 values are VASP's, shifted by our DFT code's difference from it on single points in r²SCAN. The HSE06 value comes from the same code and supercells as its levels, with no dispersion forces. The rev-vdW-DF2 value comes from single points in VASP on r²SCAN's structures and spins, at each charge within 0.5 eV of the lowest in r²SCAN. HSE06's and rev-vdW-DF2's formation energies haven't been checked against measurements.", "r²SCAN+rVV10": {"program": "VASP, shifted towards our DFT code", "charge": 1, "energy_eV": 0.38}, "HSE06": {"program": "our DFT code", "charge": 1, "energy_eV": 0.33, "by_charge_with_fermi_level_at_valence_band_top_eV": {"+1": -0.35, "−1": 2.24}}, "rev-vdW-DF2": {"program": "VASP, shifted towards our DFT code", "charge": 1, "energy_eV": 0.19}, "agreement": {"on_the_sign": "they agree", "spread_eV": 0.19, "spread_as_percent_of_the_mean_size": 63}}, "explaining_quantities": {"about": "These are for the first supercell, and the charges that came out stable, except those whose energy is only an estimate. Each functional relaxes from the last one's structure, and stops once it's predicted to gain under 8 meV more (16 in r²SCAN, after its first step), so distances may be a few hundredths of an Å off its own minimum, or still the last one's. One k-point can split bonds that should be equal, by as much as 6% for a soft centre in a narrow gap, and so a splitting of that size doesn't show a real distortion. A guest's move off its site may be false too. Orbitals are Kohn–Sham ones at the supercell's one k-point, which misses the band edges, and count from that functional's own valence-band top with no correction for the cell's charge, so they aren't transition levels. The nearest atoms needn't all be bonded.", "host_band_edges_on_r²SCAN+rVV10's_structure_with_the_mean_potentials_aligned": {"r²SCAN+rVV10": {"valence_band_top_eV": 0.0, "conduction_band_bottom_eV": 1.02}, "HSE06": {"valence_band_top_eV": -0.15, "conduction_band_bottom_eV": 1.21}}, "host_static_permittivity_in_r²SCAN_principal_values": [16.9, 17.6, 22.3], "r²SCAN+rVV10": {"moments_and_shares": "within VASP's atomic spheres", "nearest_atoms_of_the_replaced_atom_Å": {"Ge": [2.54]}, "by_charge": {"+1": {"nearest_atoms_Å": {"Ge": [2.7, 3.2]}, "guest_off_its_site_Å": 0.14, "largest_move_of_a_host_atom_Å": 0.75, "the_cell's_moment_μB": 0, "highest_filled_orbital": {"eV": -0.21, "percent_on_the_guest": 1}, "lowest_empty_orbital": {"eV": 1.27, "percent_on_the_guest": 3}}, "-1": {"nearest_atoms_Å": {"Ge": [3.09, 3.18]}, "guest_off_its_site_Å": 0.14, "largest_move_of_a_host_atom_Å": 0.85, "the_cell's_moment_μB": 0, "highest_filled_orbital": {"eV": 0.54, "percent_on_the_guest": 2}, "lowest_empty_orbital": {"eV": 1.34, "percent_on_the_guest": 1}}}}, "HSE06": {"moments_and_shares": "Hirshfeld's and Voronoi's, in our DFT code", "nearest_atoms_of_the_replaced_atom_Å": {"Ge": [2.53]}, "by_charge": {"+1": {"nearest_atoms_Å": {"Ge": [2.68, 3.22]}, "guest_off_its_site_Å": 0.13, "largest_move_of_a_host_atom_Å": 0.76, "the_cell's_moment_μB": 0, "highest_filled_orbital": {"eV": -0.22, "percent_on_the_guest": 1}, "lowest_empty_orbital": {"eV": 1.64, "percent_on_the_guest": 3}}, "-1": {"nearest_atoms_Å": {"Ge": [3.07, 3.17]}, "guest_off_its_site_Å": 0.15, "largest_move_of_a_host_atom_Å": 0.84, "the_cell's_moment_μB": 0, "highest_filled_orbital": {"eV": 0.56, "percent_on_the_guest": 2}, "lowest_empty_orbital": {"eV": 1.73, "percent_on_the_guest": 1}}}}, "DD-RSH-CAM": {"moments_and_shares": "Hirshfeld's and Voronoi's, in our DFT code", "nearest_atoms_of_the_replaced_atom_Å": {"Ge": [2.54]}, "by_charge": {"+1": {"nearest_atoms_Å": {"Ge": [2.69, 3.23]}, "guest_off_its_site_Å": 0.13, "largest_move_of_a_host_atom_Å": 0.76, "the_cell's_moment_μB": 0, "highest_filled_orbital": {"eV": -0.2, "percent_on_the_guest": 1}, "lowest_empty_orbital": {"eV": 1.58, "percent_on_the_guest": 3}}, "-1": {"nearest_atoms_Å": {"Ge": [3.09, 3.17]}, "guest_off_its_site_Å": 0.15, "largest_move_of_a_host_atom_Å": 0.83, "the_cell's_moment_μB": 0, "highest_filled_orbital": {"eV": 0.55, "percent_on_the_guest": 2}, "lowest_empty_orbital": {"eV": 1.69, "percent_on_the_guest": 1}}}}}, "structure": {"host": {"relaxed_in": "r²SCAN+rVV10", "relaxed_by": "our DFT code", "cell": {"a": 10.967, "b": 3.797, "c": 4.549}, "sites": [["Ge", "4c", 0.1245, 0.25, 0.1161], ["Se", "4c", 0.3517, 0.25, 0.9891]], "starting_structure": "a measured one from the Crystallography Open Database"}, "defect_in_r²SCAN+rVV10": {"supercell_vectors_Å": [[0.0, -3.797, -9.098], [0.0, -11.391, 0.0], [-10.967, 0.0, -4.549]], "the_16_nearest_atoms_from_the_guest_by_charge_Å": {"+1": [["Ge", 0.34, -1.98, -1.72], ["Ge", 0.38, 2.03, -1.75], ["Ge", -3.01, -0.04, 1.07], ["Ge", 0.46, 1.88, 3.02], ["Se", -2.11, 1.88, -2.21], ["Ge", 0.48, -1.85, 3.04], ["Se", -2.12, -1.9, -2.2], ["Ge", 3.11, -0.11, 1.87], ["Se", -2.05, 1.92, 2.43], ["Se", -2.05, -1.96, 2.45], ["Se", 0.07, -3.77, 0.06], ["Se", 0.1, 3.79, 0.05], ["Se", 3.44, 1.8, 0.2], ["Se", 3.49, -2.0, 0.21], ["Ge", 3.12, -0.11, -2.6], ["Se", 0.11, -0.01, -4.42]], "-1": [["Ge", 0.52, 1.98, -1.55], ["Ge", -2.95, -0.05, 0.9], ["Ge", 0.33, 1.97, 2.48], ["Ge", 0.42, -1.9, 2.72], ["Ge", 0.58, -2.62, -2.17], ["Se", -1.91, 1.85, -2.29], ["Ge", 3.16, -0.16, 1.77], ["Se", -1.88, -2.03, -2.39], ["Se", -2.11, -2.0, 2.3], ["Se", -2.2, 1.96, 2.3], ["Se", 0.18, -3.76, 0.21], ["Se", 0.13, 3.78, 0.14], ["Se", 3.5, 1.77, 0.1], ["Ge", 2.93, -0.17, -2.74], ["Se", 3.57, -2.05, 0.1], ["Se", 0.02, 0.06, 4.28]]}}}, "notes": {"on all the methods": ["Charges from +1 to −1 were calculated, in a supercell of 48 atoms whose images lie 9.9 Å apart. There, at one mean-value k-point, away from Γ, VASP relaxed 52 defect structures with PBEsol, and then, with r²SCAN+rVV10, the best at each charge that the defect held. A relaxation stops, often at its first step in the second functional, once it is predicted to gain under 4 meV more in the first or 8 meV in the second (16 after its first step), and that gain is counted. One that runs out of steps may have up to 50 meV left. The size correction (after Kumagai and Oba) uses a static permittivity of 17 to 22 by axis. Of the structures in PBEsol, 32 began from random distortions, at charges of +1, 0 and −1. An earlier best structure at each such charge was also relaxed further in PBEsol, towards a tolerance of 0.2 meV. Where PBEsol left other forms near the best there, the lowest few were relaxed in r²SCAN+rVV10 too. Last, four in PBEsol began from the best structure of a nearby charge. That stage found no clearly lower state that is counted. Since the first supercell's size can decide between close structures, three more of them, at a charge of −1, were relaxed in r²SCAN+rVV10 in a larger one too. No clearly lower state came of that.", "Only the nearest neighbours are listed, so longer bonds may be left out.", "Every value leaves out spin–orbit coupling, which in r²SCAN+rVV10 narrows the host's gap by 0.02 eV (2%).", "The host was relaxed with its symmetry kept. On a coarser k-mesh that both codes took, VASP's gap with the supercell's PAW files differs from our DFT code's in HSE06 by −0.004 eV (−0.3%), and in DD-RSH-CAM by +0.037 eV (+2.8%).", "DD-RSH-CAM's share of exact exchange comes from the electronic permittivity in r²SCAN, and wasn't made self-consistent. Fitted to the screening in the random-phase approximation on r²SCAN's bands, its inverse range is 1.23 Å⁻¹.", "The search can still miss a lower structure. In 91 settled defects of a random sample, twelve further random starting structures at each charge that they held lowered the least energy at some Fermi level by over 0.1 eV in 11, in r²SCAN's first supercell. The median of those falls was 0.4 eV (17% of the gap), and the largest 1.9 eV. Counting unstable charges too, 27 of 424 states fell by over 0.1 eV. This record's search had one more round than was tested there, and how often that still misses a structure wasn't measured.", "To scale any error here, 0.1 eV is 7.4% of this crystal's gap in HSE06. The tests and other runs of ours that the methods' notes cite mostly used earlier builds of the programs."], "on r²SCAN+rVV10": ["Aligned by the mean electrostatic potential, HSE06's valence-band top lies 0.15 eV below r²SCAN+rVV10's, and its conduction-band bottom 0.19 eV above r²SCAN+rVV10's, whose gap is 1.02 eV with the supercell's settings. Unless it is said below, a deep level stays put while those edges move, so its depth changes by that edge's shift.", "With r²SCAN+rVV10, VASP also relaxed the states that are stable or nearly so in a larger supercell, of 96 atoms whose images lie 14.2 Å apart, and corrected them likewise. That changed their energies by +0.02 eV at +1, +0.04 eV at 0 and +0.15 eV at −1. In that cell they and the perfect crystal were last relaxed with four k-points in place of one, which by itself changed their energies by up to 0.01 eV, except that a state with a trapped or a widely spread carrier kept one, and takes that change from a state without it. The results include those changes, while the structures are the first cell's. Any other charge takes the change of the nearest one that was repeated. Counting from the valence-band top, the first cell alone gave (+1/−1) at 1.17 eV.", "The level (+1/−1) takes more than one electron at once (negative U), and there the charge 0 lies 0.11 eV higher by a hydrogen-like estimate.", "These energies put the crystal 12 meV per atom above its competing phases of other formulas, which is within the functional's error, so it is taken as level with them, which narrows the chemical potentials' range or fixes them.", "Br₂ is taken as no richer than at 1000 K and 1 bar, and all else is at 0 K.", "The chemical potentials rest on energies at 0 K in r²SCAN+rVV10, by our DFT code, of the elements, the host and any competing phases, each relaxed within its symmetry and searched for lower magnetic states in small cells. Those phases were picked from lists of known and predicted crystals by earlier calculations and learned potentials' estimates, so one may have been missed. Unmeasured cells that seem to be only the host with a little of the guest weren't counted."], "on HSE06": ["Our DFT code then relaxed the perfect cell and three of the defect's structures in HSE06, on the same lattice but without dispersion forces. The perfect cell's atoms moved by up to 0.01 Å, which gained 0.01 eV, and the defect's structures were given the same moves beforehand. The valence-band top and the gap of 1.37 eV are HSE06's by our DFT code for the crystal's own cell, whose atoms were relaxed likewise, but on a k-mesh and with its symmetry kept. That widened the gap by 0.01 eV.", "At each structure's end our DFT code searched for a lower electronic state, with the net spin free. The atoms were held in that search, so it can miss a state that is lower only once they have moved. For the states that count it found none more than 0.03 eV lower.", "With r²SCAN+rVV10, VASP also relaxed the states that are stable or nearly so in a larger supercell, of 96 atoms whose images lie 14.2 Å apart, and corrected them likewise. That changed their energies by +0.02 eV at +1, +0.04 eV at 0 and +0.15 eV at −1. In that cell they and the perfect crystal were last relaxed with four k-points in place of one, which by itself changed their energies by up to 0.01 eV, except that a state with a trapped or a widely spread carrier kept one, and takes that change from a state without it. HSE06 wasn't run in that cell, and its energies at those charges are given the same changes. Any other charge takes the change of the nearest one that was repeated.", "As the Fermi level rises through the gap, the defect's charge goes from +1 to −1. (+1/−1) lies 1.30 eV above the valence-band top and 0.07 eV below the conduction-band bottom. It takes more than one electron at once, but there the charge 0 lies 0.06 eV higher by a hydrogen-like estimate, so near that a negative U isn't shown.", "Counting from the valence-band top, the study from r²SCAN+rVV10's energies, in HSE06's gap of 1.36 eV on r²SCAN's structure, has (+1/−1) at 1.23 eV.", "The defect's own relaxation in HSE06 gained 0.03 eV at +1, 0.03 eV at 0 and 0.03 eV at −1.", "The level (+1/−1) lies so near the conduction-band bottom that the charge −1 may not be stable."], "on DD-RSH-CAM": ["Our DFT code then relaxed the perfect cell and three of the defect's structures in DD-RSH-CAM, on the same lattice but without dispersion forces. The perfect cell's atoms moved by up to 0.01 Å, which gained 0.00 eV, and the defect's structures were given the same moves beforehand. The valence-band top and the gap of 1.31 eV are DD-RSH-CAM's by our DFT code for the crystal's own cell, whose atoms were relaxed likewise, but on a k-mesh and with its symmetry kept. That hardly changed the gap. DD-RSH-CAM's share of exact exchange falls from 100% at short range to 8% at long range, which is the inverse of the crystal's electronic permittivity, and is half way between at 0.4 Å.", "At each structure's end our DFT code searched for a lower electronic state, with the net spin free. The atoms were held in that search, so it can miss a state that is lower only once they have moved. For the states that count it found none more than 0.03 eV lower.", "With r²SCAN+rVV10, VASP also relaxed the states that are stable or nearly so in a larger supercell, of 96 atoms whose images lie 14.2 Å apart, and corrected them likewise. That changed their energies by +0.02 eV at +1, +0.04 eV at 0 and +0.15 eV at −1. In that cell they and the perfect crystal were last relaxed with four k-points in place of one, which by itself changed their energies by up to 0.01 eV, except that a state with a trapped or a widely spread carrier kept one, and takes that change from a state without it. DD-RSH-CAM wasn't run in that cell, and its energies at those charges are given the same changes. Any other charge takes the change of the nearest one that was repeated.", "As the Fermi level rises through the gap, the defect's charge goes from +1 to −1. (+1/−1) lies 1.26 eV above the valence-band top and 0.04 eV below the conduction-band bottom. It takes more than one electron at once, but there the charge 0 lies 0.03 eV higher by a hydrogen-like estimate, so near that a negative U isn't shown.", "Counting from the valence-band top, the study from r²SCAN+rVV10's energies, in HSE06's gap of 1.4 eV, has (+1/−1) at 1.23 eV. That puts (+1/−1) 0.12 eV below HSE06's conduction-band bottom.", "The defect's own relaxation in DD-RSH-CAM gained 0.02 eV at +1, 0.03 eV at 0 and 0.03 eV at −1.", "The level (+1/−1) lies so near the conduction-band bottom that the charge −1 may not be stable."]}, "run_times": ["HSE06 single point, with a search for lower states, in our DFT code (48 atoms): 141 s on 8 vCPUs (AMD EPYC).", "HSE06 relaxation, with a search for lower states, in our DFT code, 4 runs (48 atoms): 84 to 414 s each on 8 vCPUs (AMD EPYC).", "HSE06 band edges of the host in our DFT code (8 atoms): 8 s on 16 vCPUs (AMD EPYC).", "HSE06 relaxation of the host's own cell in our DFT code (8 atoms): 38 s on 8 vCPUs (Intel Xeon).", "HSE06 band edges of the host in our DFT code (8 atoms): 20 s on 8 vCPUs (AMD EPYC).", "DD-RSH-CAM single point, with a search for lower states, in our DFT code (48 atoms): 209 s on 8 vCPUs (AMD EPYC).", "DD-RSH-CAM relaxation, with a search for lower states, in our DFT code, 4 runs (48 atoms): 121 to 532 s each on 8 vCPUs (AMD EPYC).", "DD-RSH-CAM band edges of the host in our DFT code (8 atoms): 10 s on 16 vCPUs (AMD EPYC).", "DD-RSH-CAM relaxation of the host's own cell in our DFT code (8 atoms): 96 s on 8 vCPUs (Intel Xeon).", "DD-RSH-CAM band edges of the host in our DFT code (8 atoms): 53 s on 8 vCPUs (Intel Xeon).", "HSE06 single point of a reference in our DFT code, 2 runs (3 to 4 atoms): 9 to 17 s each on 8 vCPUs (AMD EPYC).", "r²SCAN+rVV10 single point, with a search for lower states, in our DFT code, 3 runs (48 atoms): 33 to 41 s each on 8 vCPUs (AMD EPYC).", "r²SCAN+rVV10 single point of a reference in our DFT code, 2 runs (3 to 4 atoms): 3 s each on 8 vCPUs (AMD EPYC)."]}